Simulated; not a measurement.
{"formula": "ZrSiSe", "space_group": "P4/nmm", "property": "Seebeck coefficient against doping and temperature", "of": {"carriers": "electrons"}, "method": {"name": "Boltzmann equation at a constant relaxation time, on r²SCAN's bands with spin–orbit coupling", "program": "The DFT code and BoltzTraP2 26.3.1", "known_error": "In our tests on six undoped semimetals at 300 K, it had the wrong sign in four, and missed the measured coefficients by 9 to 177 μV/K. In later tests with the DFT code on ScAs and WSi₂, whose bands overlap by over 1 eV, it had the right signs, and missed their small coefficients by up to 7 μV/K. Our only test on a doped crystal whose bands overlap by over 0.1 eV in r²SCAN was Cu₃SbSe₄, which is really a semiconductor, and there it missed measured coefficients by up to 340 μV/K."}, "notes": ["BoltzTraP2 interpolated the bands from 656 k-points that symmetry leaves distinct, and misses further points near the edges by about 10 meV.", "Each mass is that of one parabolic band with as many electrons and the same conductivity or Seebeck coefficient. Those are of the electrons alone, and count the undoped crystal's own among them.", "The values without an axis are for grains of all orientations side by side.", "While one sign of carrier conducts, the coefficient depends on how the relaxation time changes with energy, and not on its length. The second set of values has scattering in proportion to the density of states, which in doped crystals missed measurements by more, nearly always falling short, and sometimes had the wrong sign. Among undoped semimetals it had the measured sign in CoSi, NbP, NbAs, TaAs and ScAs, but on r²SCAN's bands not in Fe₂VAl.", "Doping only moves the Fermi level in the static crystal's bands, which is crude at 10²¹ per cm³. Phonon drag and polarons are left out, and whether the crystal can be so doped or so heated isn't calculated."], "caution": "Some of these results are doubtful; see the notes after them.", "structure": {"origin_choice": 2, "cell": {"a": 3.604, "c": 8.681}, "sites": [["Zr", "2c", 0.25, 0.25, 0.2485], ["Si", "2a", 0.75, 0.25, 0], ["Se", "2c", 0.25, 0.25, 0.6301]], "relaxed_in": "r²SCAN", "starting_structure": "a measured one from the Crystallography Open Database"}, "values": {"net_doping_per_cm3": [1e+18, 1e+19, 1e+20, 1e+21], "seebeck_coefficient_microvolt_per_K": {"300 K": [10, 8, -17, -39], "600 K": [12, 10, -9, -60], "900 K": [15, 14, 3, -54]}, "seebeck_coefficient_with_scattering_by_density_of_states_microvolt_per_K": {"300 K": [16, 15, 5, -4], "600 K": [18, 18, 14, -6], "900 K": [23, 23, 20, 0]}, "seebeck_coefficient_by_axis_microvolt_per_K": {"a": {"300 K": [17, 14, -14, -41], "600 K": [18, 16, -3, -61], "900 K": [21, 20, 8, -54]}, "c": {"300 K": [-32, -33, -35, -26], "600 K": [-41, -42, -48, -45], "900 K": [-38, -39, -44, -52]}}, "conductivity_over_relaxation_time_1e18_per_ohm_m_s": {"300 K": [69, 69, 69, 180], "600 K": [97, 97, 97, 170], "900 K": [130, 130, 130, 160]}, "conductivity_over_relaxation_time_by_axis_1e18_per_ohm_m_s": {"a": {"300 K": [89, 89, 88, 240], "600 K": [130, 130, 130, 220], "900 K": [170, 170, 170, 220]}, "c": {"300 K": [28, 28, 31, 62], "600 K": [32, 32, 34, 58], "900 K": [37, 37, 38, 54]}}, "undoped_seebeck_coefficient_microvolt_per_K": {"300 K": 11, "600 K": 12, "900 K": 15}, "undoped_seebeck_coefficient_with_scattering_by_density_of_states_microvolt_per_K": {"300 K": 16, "600 K": 18, "900 K": 23}, "undoped_seebeck_coefficient_by_axis_microvolt_per_K": {"a": {"300 K": 17, "600 K": 19, "900 K": 21}, "c": {"300 K": -32, "600 K": -41, "900 K": -38}}, "undoped_conductivity_over_relaxation_time_1e18_per_ohm_m_s": {"300 K": 69, "600 K": 97, "900 K": 130}, "undoped_conductivity_over_relaxation_time_by_axis_1e18_per_ohm_m_s": {"a": {"300 K": 89, "600 K": 130, "900 K": 170}, "c": {"300 K": 28, "600 K": 32, "900 K": 37}}, "undoped_carriers_of_each_sign_per_cm3": {"300 K": 1.1e+20, "600 K": 1.9e+20, "900 K": 3.2e+20}, "fermi_level_above_the_conduction_band_bottom_eV": {"300 K": [0.11, 0.12, 0.14, 0.28], "600 K": [0.11, 0.11, 0.13, 0.27], "900 K": [0.11, 0.11, 0.12, 0.25]}, "conductivity_mass_in_electron_masses": {"300 K": [0.11, 0.11, 0.11, 0.16], "600 K": [0.13, 0.13, 0.13, 0.18], "900 K": [0.16, 0.17, 0.17, 0.21]}, "seebeck_mass_in_electron_masses": {"300 K": [1.2, 1.2, 1.3, 1.4], "600 K": [1.3, 1.3, 1.4, 1.3], "900 K": [1.3, 1.3, 1.3, 1.2]}, "highest_power_factor_over_relaxation_time_1e10_W_per_m_K2_s": {"300 K": 38, "600 K": 60, "900 K": 48}, "doping_at_that_power_factor_per_cm3": {"300 K": 6e+20, "600 K": 9e+20, "900 K": 1e+21}, "seebeck_coefficient_at_that_power_factor_microvolt_per_K": {"300 K": -54, "600 K": -62, "900 K": -54}, "overlap_of_these_bands_eV": 0.21}, "ground_state": {"method": "r²SCAN", "program": "dft", "energy_above_hull_meV_per_atom": 0, "magnetic_order": "none"}, "notes_on_the_results": {"notes": ["The undoped crystal's own electrons and holes change the coefficient by 10 μV/K or more up to 10²⁰ per cm³ at 300 K, up to 10²¹ at 600 K and up to 10²¹ at 900 K, and the second set's often at heavier doping and lower temperature too. Those values, of which some even have their sign reversed, hang on the overlap, and on giving electrons and holes the same relaxation time. r²SCAN can close a real gap. HSE06 gives these bands no gap.", "The bands have an overlap of 0.21 eV, against an overlap of 0.25 eV without spin–orbit coupling. A narrow gap or an overlap can change much with the method, and these results with it.", "Within 0.3 eV of their bottom, the conduction bands have minima at a point near k = (0.3, 0, 0.5) (4 valleys), at a point near k = (0.43, 0, 0.08) (8 valleys, 0.09 eV higher) and at a point near k = (0.39, 0.05, 0) (8 valleys, 0.11 eV higher). Here k is in the reciprocal axes of the conventional cell. Valleys with a barrier of under 15 meV between them count as one.", "If the real crystal has a gap, even HSE06 may leave it too narrow or closed, since the structure was relaxed without one, which can move the bonds that set it.", "The undoped values hang on the overlap, and the coefficient above all on the assumption that electrons and holes have the same relaxation time.", "The highest power factor is sought among the dopings of 10¹⁷ to 10²¹ per cm³ that give the coefficient the carriers' own sign, and leave the Fermi level within 0.5 eV of the overlap. At 900 K it is still rising at one of those limits. At 300, 600 and 900 K its coefficient is under 100 μV/K in size, so the carriers' own conduction of heat would leave a poor thermoelectric."]}, "run_times": {"this_property": ["r²SCAN+SOC single point with band energies, 4 runs (6 atoms, 432 k-points): from 9 s (bands at 42 k-points) to 23 s (bands at 258 k-points) on 16 vCPUs (AMD EPYC), summing to 68 s.", "BoltzTraP2, band interpolation and Boltzmann transport (6 atoms, 6 bands, 656 irreducible k-points): 19 s on 4 vCPUs (AMD EPYC).", "BoltzTraP2, band interpolation and search for valleys (6 atoms, 6 bands, 656 irreducible k-points): 17 s on 4 vCPUs (AMD EPYC).", "Together these used 21 vCPU-minutes."]}}